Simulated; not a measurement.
{"formula": "NiPdGe2", "space_group": "Pmc2_1", "property": "Bader charges", "method": {"name": "r²SCAN, with Bader's analysis of the density", "program": "our DFT code", "known_error": "In our tests on over 100 crystals, our DFT code's and VASP's mean charges of an element differed by 0.01 e in the median, and by about 0.3 e at most, in perchlorates, where our DFT code's match a calculation with all the electrons."}, "notes": ["Sites are numbered by element in the order of the structure's list, and are given only where an element's atoms differ by 0.05 e or more.", "A Bader charge is not an oxidation state: in a salt it's usually smaller, and in an alloy it also counts how the atoms share the space.", "Our own script averages the atoms' charges, and gives any maximum of the density on a bond between two like atoms of a non-metal or metalloid to those atoms.", "Electrons between the atoms, as in an electride, count as an atom's unless the density has a maximum there."], "values": {"mean_charges_e": {"Ni": -0.14, "Pd": -0.38, "Ge": 0.26}, "charges_of_unlike_sites_e": {"Ge1": 0.29, "Ge2": 0.23}, "mean_basin_volumes_Å3": {"Ni": 12.1, "Pd": 16.8, "Ge": 15.0}}, "structure": {"cell": {"a": 3.486, "b": 6.07, "c": 5.558}, "sites": [["Ni", "2a", 0, 0.0535, 0], ["Pd", "2b", 0.5, 0.4357, 0.0059], ["Ge", "2a", 0, 0.3111, 0.3204], ["Ge", "2b", 0.5, 0.1481, 0.6949]], "relaxed_in": "r²SCAN", "starting_structure": "a calculated one from the Materials Project"}, "ground_state": {"method": "r²SCAN", "program": "our DFT code", "energy_above_hull_meV_per_atom": 12, "magnetic_order": "none"}, "run_times": {"this_property": ["Our DFT code, r²SCAN single point with Bader charges (8 atoms, 672 k-points): 61 s on 4 vCPUs (AMD EPYC)."]}}